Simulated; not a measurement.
{"formula": "Ba2InO3F", "space_group": "P4/nmm", "property": "point defect", "of": {"defect": "La on Ba's site", "site": ["Ba", "2c", 0.25, 0.25, 0.1021]}, "method": {"name": "r²SCAN supercell at one k-point, searched from several starting structures in PBEsol, corrected for its size, and set against HSE06's band edges", "program": "VASP 6.6.1, with our DFT code for the band edges and the permittivity, and pydefect 0.10.1 for the correction"}, "notes": ["Charges from +1 to −1 were calculated, in a supercell of 112 atoms whose images lie 11.8 Å apart. There, at one mean-value k-point, away from Γ, VASP relaxed nine defect structures with PBEsol, and then, with r²SCAN, the best at each charge that the defect held. A relaxation stops, often at its first step in the second functional, once it is predicted to gain under 4 meV more in the first or 8 meV in the second, and that gain is counted. One that runs out of steps may have up to 50 meV left. The size correction (after Kumagai and Oba) uses a static permittivity of 15 to 23 by axis. Of two sites it is on the one that is lowest at a charge of +1, by 0.03 eV in PBEsol. Its other charges were started only there, and on another site its levels may differ.", "Only the nearest neighbours are listed, so longer bonds may be left out.", "The remaining notes are on the crystal's structure and ground state.", "The gap in r²SCAN is typically 20 to 30% too narrow, by our tests."], "caution": "Some of these results are doubtful; see the notes after them.", "structure": {"origin_choice": 2, "cell": {"a": 4.178, "c": 13.923}, "sites": [["Ba", "2c", 0.25, 0.25, 0.1021], ["Ba", "2c", 0.25, 0.25, 0.3801], ["In", "2c", 0.25, 0.25, 0.7663], ["O", "2c", 0.25, 0.25, 0.9179], ["O", "4f", 0.75, 0.25, 0.2591], ["F", "2c", 0.25, 0.25, 0.5743]], "relaxed_in": "r²SCAN", "starting_structure": "a calculated one from the Materials Project"}, "values": {"stable_charges": null, "transition_levels": null}, "ground_state": {"method": "r²SCAN", "program": "our DFT code", "energy_above_hull_meV_per_atom": 0, "magnetic_order": "none"}, "notes_on_the_results": {"notes": ["The band edges are HSE06's, by our DFT code, 3.6 eV apart. Aligned by the mean electrostatic potential, HSE06's valence-band top lies 0.61 eV below r²SCAN's, and its conduction-band bottom 0.21 eV above r²SCAN's, whose gap is 2.80 eV with the supercell's settings. Unless it is said below, a deep level stays put while those edges move, so its depth changes by that edge's shift.", "The defect's levels aren't settled, since at a charge of −1 the whole cell rearranged. Started from the same rearrangement, the perfect supercell gains nothing that matters in PBEsol, so the rearrangement is the defect's own, and reaches too far for this cell.", "The study goes on without counting those runs of the defect, so none of the numbers below is settled. That leaves no calculated state at a charge of −1, though one there may be stable. It may lie far lower, so any formation energy below may be far too high, and any charge beyond those that were calculated is a guess. As the Fermi level rises through the gap, the defect's charge goes from +1 to 0. (+1/0) is shallow: no deeper state of its electron was found, and a hydrogen-like model with a calculated band mass of 0.38 free-electron masses binds it by roughly 0.013 eV.", "At a charge of +1, it has 5 O at 2.29 to 2.56 Å, where Ba had 9 O at 2.56 to 3.02 Å (of which 4 O are now 3.23 Å away).", "Formation energy, not settled: −0.17 eV with the Fermi level in mid-gap (−1.98 eV at the valence-band top and 1.63 eV at the conduction-band bottom), under the conditions of growth that favour the defect most, with chemical potentials, counted from the elements at 0 K, of −4.39 eV for La and −2.50 eV for Ba, in equilibrium with solid BaF₂ from the Materials Project, solid BaIn₄ from the Materials Project, solid La₂O₃ from the Materials Project and solid BaLa₂In₂O₇ from the Materials Project. Where the energy is below zero, the defect would form until it had moved the Fermi level.", "At a charge of −1 at least one starting structure didn't settle, or rearranged the whole cell, and is left out. Where La has a partly filled d or f shell, its levels are less sure, since r²SCAN misplaces such a shell. At a charge of −1 the extra electrons spread widely from each of the search's usual starting structures that settled in PBEsol, whose conduction band lies too low. So three distorted starting structures were relaxed again at a k-point where that band lies 0.98 eV higher. The lowest structure that kept those electrons localised is the best at that charge back at the usual k-point, but its distortion reaches too far for this cell. A DX centre isn't ruled out.", "These further numbers aren't settled. A state at a charge of −1 isn't counted, since the whole cell rearranged. If it is counted, then by r²SCAN's own states, at +1 and −1, (+1/−1) lies 0.43 eV below the conduction-band bottom."], "on_the_method": {"known_error": "Twenty donors' levels were 0.15 eV from measured ones on average, but the seven deeper than 0.1 eV were 0.4 off and the worst 1.4; formation energies were 0.5 eV off for Schottky and Frenkel pairs, nearly all in halides, and a like calculation of neutral oxygen vacancies was 0.8 eV off."}}, "run_times": {"this_property": ["Our DFT code, r²SCAN single point (14 atoms, 36 k-points): 6 s on 4 vCPUs (AMD EPYC).", "Our DFT code, HSE06 single point with band energies (14 atoms, 36 k-points, bands at 1 k-point): 43 s on 16 vCPUs (AMD EPYC).", "Our DFT code, r²SCAN single point with band energies (14 atoms, 147 k-points, bands at 4 k-points): 11 s on 4 vCPUs (AMD EPYC).", "Our DFT code, r²SCAN DFPT Γ-point phonons, permittivity and Born charges with their ground state (14 atoms, 36 k-points, further k-points of its own for the field's response): 23 s on 16 vCPUs (AMD EPYC).", "pydefect, finite-size charge corrections, 13 runs: 2 to 3 s each on 4 vCPUs (AMD EPYC), summing to 31 s.", "Its runs, timed or not, include those on the perfect crystal, and any on an element, but not those behind its hull of competing phases."]}}